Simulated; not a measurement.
{"step": "N2H4* → 2 NH2*", "covered_by": "(EtCp)*, 3 in the cell, or 1.6 a nm²", "abbreviations": {"EtCp": "ethylcyclopentadienyl, C7H9"}, "face": "Ir(211)", "about": "Part of a network of reactions for the thermal atomic layer deposition of Ir on itself. The slab was cut from the crystal at rev-vdW-DF2's lattice (a = 3.859 Å), and is 8.5 Å thick, with its lowest 50% of atoms held. It has (111) terraces three atoms wide, between (100) steps. In rev-vdW-DF2's tests of this slab with Cl, CO and an adatom, a finer k-mesh than the energies' moved an energy of adsorption by up to 0.008 eV (0.4%), a wider cell (where the site was the same) by 0.009 eV (0.5%), and more held layers by 0.02 eV (1.2%), where the percentages are of those energies' mean size.", "method": "Plane-wave PAW DFT in our DFT code. rev-vdW-DF2 made the structures and vibrations, from starts that learned potentials proposed, and r²SCAN+rVV10, optB88-vdW and RPBE are single points on those structures. optB88-vdW is close kin to rev-vdW-DF2, so their agreement shows little. RPBE has no dispersion, so it binds large fragments too weakly, to the slab and to each other. A star marks what is adsorbed. Energies are electronic, with no zero-point energy unless they say so. PET-MAD ran with D3 dispersion. The slab is Ir120, with its lowest 60 atoms held, in a cell of 1.82 nm² by 27.5 Å, with a dipole correction. Its k-mesh is 2×2 shifted for structures and 2×2 shifted for energies, which are extrapolated from a Gaussian smearing of 0.2 eV. Each energy had a search for lower electronic states. rev-vdW-DF2's also tested for a magnet, and the other methods have spin only where it found one. In a bond or a structure the slab's atoms are marked (s) and the layer's (l), and z is from the slab's highest atom under the layer alone. Atoms count as bonded within 1.22 times the sum of their covalent radii plus 0.1 Å, and hollows of different stacking aren't told apart. Wavenumbers are with the slab held still, so by the reduced mass the stretch of a bond to one of its atoms is too low, by up to about half where that atom is much the lighter. The layer is held still too, so the stretch of a heavy atom's bond to one of its light atoms can be several times too low. The layer's copies are spectators, and whatever the equation names is added to them. Every structure has that same count, which stay whole on the slab but are arranged anew, and its energy is taken against the layer alone, as its own search arranged it, which needn't be the lowest way. What is added can squeeze the spectators into the rest of a small cell, which can cost more than on a wide face at this coverage. Only a metal atom that is added, bare or in a complex, may bond to spectators, and not if one of its ligands is their like. Any other bond to one counts as another species, and so as another step. Whether such a layer would form, or last at a process's temperature, isn't tested here. Each reactant and product is at its lowest found, in a cell of its own with the whole layer.", "the_layer_alone_in_rev-vdW-DF2": {"copies_by_their_bonds": {"C to 1 Ir (×5)": 2, "C to 1 Ir (×4)": 1}}, "search": "The learned potential PET-MAD began 18 scans and 40 guesses with the bonds half made, tried tops in 64 further arrangements of the spectators, and refined the lowest. DFT tried 3 of its lowest paths, and a lower one may exist. Moves between sites, of the spectators too, are taken to be faster than the step.", "known_errors": ["Against 15 barriers of small molecules on Ru, Rh, Ir and NiAl, derived from measurements (three are those of functionals that match molecular beams, one of them RPBE), the mean absolute error was 0.41 eV (46% of the mean size) in rev-vdW-DF2, 0.50 (55%) in r²SCAN+rVV10, 0.35 (39%) in optB88-vdW and 0.16 (18%) in RPBE. On average rev-vdW-DF2 put the 7 from the gas 0.56 eV (77%) too low, the 5 splittings on the surface 0.29 eV (31%) too low and the 3 recombinations 0.28 eV (22%) too high. In rev-vdW-DF2, 29 differences between them of over 0.2 eV (0.87 on average) were 58% off, and 86% had the right sign. So rev-vdW-DF2 missed our pass mark (0.2 eV and 25%, with differences under 50% off and 85% right in sign). RPBE met it. Trends between faces are barely tested. No measured case had a halogen, a precursor or a large ligand, or was on Mo or a silicide.", "That check is of clean faces. Among spectators only two values were checked, water's binding among O on Ru and CO's barrier to burning among O on Rh (with 0.44 of a layer, against the measured 0.5), and the mean absolute error was 0.18 eV (20% of the mean size) in rev-vdW-DF2, 0.33 (37%) in r²SCAN+rVV10, 0.18 (21%) in optB88-vdW and 0.27 (30%) in RPBE. These are too few for a pass.", "A lower arrangement may exist. A fragment that is no step's reactant has seldom had such a start.", "Of 161 random states and tops on covered faces, a search twice as long from another seed found one lower by over 0.1 eV for 29 (18%), by 1.12 eV at most, and only a higher one for 25. It found one for 1 of the 2 that had none.", "In 14 random cases with no spin in the narrower cells, VASP's r²SCAN+rVV10 gave the saddles' heights over their two ends within 0.008 eV of this program's on average (1.0% of their mean size), and 0.04 eV at worst."], "outcome": "The top is a saddle that was converged on DFT's forces, with a negative curvature along its mode. DFT relaxations from its two sides gave the structures before and after it. Those could stop at 0.05 eV/Å, so either may be a shelf and no true minimum.", "top_above_the_reactants_eV": {"covered": {"rev-vdW-DF2": 0.18, "r²SCAN+rVV10": 0.25, "optB88-vdW": 0.14, "RPBE": 0.12, "range": "0.13 eV, 75% of their mean size (0.11 eV without RPBE)"}, "clean": {"rev-vdW-DF2": 0.19, "r²SCAN+rVV10": 0.28, "optB88-vdW": 0.16, "RPBE": 0.14}}, "top_above_the_free_molecule_eV": {"covered": {"rev-vdW-DF2": -1.46, "r²SCAN+rVV10": -1.62, "optB88-vdW": -1.45, "RPBE": -0.61, "range": "1.01 eV, 79% of their mean size (0.17 eV without RPBE)", "signs": "agree"}, "clean": {"rev-vdW-DF2": -1.89, "r²SCAN+rVV10": -2.06, "optB88-vdW": -1.86, "RPBE": -1.09}}, "top_above_the_products_eV": {"covered": {"rev-vdW-DF2": 2.66, "r²SCAN+rVV10": 2.88, "optB88-vdW": 2.64, "RPBE": 2.63, "range": "0.25 eV, 9% of their mean size (0.24 eV without RPBE)"}, "clean": {"rev-vdW-DF2": 2.61, "r²SCAN+rVV10": 2.84, "optB88-vdW": 2.6, "RPBE": 2.59}}, "reaction_energy_eV": {"covered": {"rev-vdW-DF2": -2.48, "r²SCAN+rVV10": -2.62, "optB88-vdW": -2.5, "RPBE": -2.5, "range": "0.14 eV, 6% of their mean size (0.14 eV without RPBE)", "signs": "agree"}, "clean": {"rev-vdW-DF2": -2.42, "r²SCAN+rVV10": -2.56, "optB88-vdW": -2.44, "RPBE": -2.45}}, "rise_of_the_top_from_the_clean_face_eV": {"rev-vdW-DF2": 0.43, "r²SCAN+rVV10": 0.44, "optB88-vdW": 0.41, "RPBE": 0.49, "range": "0.08 eV, 18% of their mean size (0.03 eV without RPBE)", "signs": "agree"}, "rates": {"about": "By transition-state theory, at kT/h over the highest in free energy of the top and the two sides, with no tunnelling, diffusion or count of equivalent paths. Where two fragments meet, a constant is per site, and is to be multiplied by both coverages. The adsorbate's atoms vibrate harmonically on a rigid slab, with imaginary modes and those under 50 cm⁻¹ raised to that, which understates the entropy of what is loosely bound. They leave out the layer's own vibrations and the entropy of its arrangements.", "°C": [200, 300, 400], "forward": {"rev-vdW-DF2_zero_point_change_to_the_top_eV": -0.08, "rev-vdW-DF2_prefactor_over_the_top_at_300_°C_per_s": "9.0e+12", "log10_rate_constant_per_s": {"rev-vdW-DF2": [11.8, 12.1, 12.3], "r²SCAN+rVV10": [11.1, 11.5, 11.7], "optB88-vdW": [12.2, 12.4, 12.6], "RPBE": [12.4, 12.6, 12.7], "range": [1.3, 1.1, 1.0], "range_without_RPBE": [1.1, 0.9, 0.9]}}, "backward": {"rev-vdW-DF2_zero_point_change_to_the_top_eV": -0.02, "rev-vdW-DF2_prefactor_over_the_top_at_300_°C_per_s": "1.1e+13", "log10_rate_constant_per_s": {"rev-vdW-DF2": [-15.1, -10.2, -6.7], "r²SCAN+rVV10": [-17.4, -12.1, -8.3], "optB88-vdW": [-14.9, -10.0, -6.6], "RPBE": [-14.8, -9.9, -6.4], "range": [2.6, 2.2, 1.9], "range_without_RPBE": [2.5, 2.1, 1.7]}}, "from_the_gas": {"about": "Of an ideal gas that is trapped at every collision, and then either leaves or takes this step, on 15 sites a nm². It assumes a free way to where the path begins, which may be a ready hole in the layer, so the real chance may be orders of magnitude lower.", "collisions_per_site_and_s_at_10_Pa": [14000.0, 13000.0, 12000.0], "log10_chance_per_collision_if_the_way_in_is_free": {"rev-vdW-DF2": [0.0, 0.0, 0.0], "r²SCAN+rVV10": [0.0, 0.0, 0.0], "optB88-vdW": [0.0, 0.0, 0.0], "RPBE": [0.0, 0.0, -0.1], "range": [0.0, 0.0, 0.1], "range_without_RPBE": [0.0, 0.0, 0.0]}}}, "in_rev-vdW-DF2": {"apart": {"N2H4*": "N to 1 Ir (×2)", "NH2*": "N to 2 Ir"}, "along_the_path": {"before": {"eV_against_the_top_on_the_structures_mesh": -0.18, "parting_N1–N4_Å": 1.47, "bonded": "N to 1 Ir (×2)"}, "top": {"eV_against_the_top_on_the_structures_mesh": 0.0, "parting_N1–N4_Å": 1.75, "bonded": "N to 1 Ir (×2)"}, "after": {"eV_against_the_top_on_the_structures_mesh": -1.91, "parting_N1–N4_Å": 4.1, "bonded": "N to 1 Ir; N to 2 Ir"}}, "at_the_top": {"bonds_to_the_slab_Å": {"N1–Ir(s)": [2.05], "N4–Ir(s)": [2.05]}, "own_bonds_Å": {"N1–H2": 1.03, "N1–H3": 1.03, "N1–N4": 1.75, "N4–H5": 1.03, "N4–H6": 1.03}, "bader_charge_e": 0.05, "bader_charges_e": {"N1": -0.73, "H2": 0.39, "H3": 0.36, "N4": -0.73, "H5": 0.38, "H6": 0.37}, "work_function_eV": {"the_layer_alone": 4.12, "with_it": 3.57}, "wavenumbers_cm-1": "460i 58 128 219 435 435 579 623 870 934 957 1034 1456 1481 3260 3287 3369 3394", "to_the_nearest_spectators_Å": ["H3–H(l) 2.34", "H3–H(l) 2.64", "H6–H(l) 3.10"], "structure_Å": "N1 0.00 0.00 1.85; H2 1.00 0.22 1.95; H3 -0.32 -0.53 2.68; N4 -0.70 1.60 1.93; H5 -1.58 1.44 2.45; H6 -0.07 2.19 2.49; Ir(s) -0.40 -0.65 -0.05; Ir(s) -0.97 2.05 -0.05; H(l) -2.65 -0.68 2.76; H(l) -1.37 -2.90 2.20; H(l) 2.32 4.07 1.88"}}, "notes": ["Some of the clean face's values are from a cell of another width."], "doubts": ["The barrier to getting through the layer from the gas has no estimate here, and may be what limits this step."], "run_times": ["a search for a fragment's layers with the learned potential PET-MAD (280 atoms): 9,107 s on 16 vCPUs (Intel Xeon).", "anneals by molecular dynamics, and relaxations with a learned potential, and not DFT (168 atoms): 125 s on one shared H100.", "relaxations with a learned potential, and not DFT (168 atoms): 2 s on one shared H100.", "rev-vdW-DF2 relaxation of a slab in our DFT code, 4 runs (168 atoms): 484 to 1,137 s each on 16 vCPUs (AMD EPYC).", "rev-vdW-DF2 single point on a slab in our DFT code, with a search for lower electronic states, 4 runs (168 to 174 atoms): 88 to 740 s each on 16 vCPUs (AMD EPYC, Intel Xeon).", "a search for a fragment's poses with the learned potential PET-MAD (126 atoms): 364 s on 16 vCPUs (AMD EPYC).", "a search for a step's saddles with the learned potential PET-MAD, 2 runs (126 to 174 atoms): 1,394 to 2,446 s each on 16 vCPUs (Intel Xeon).", "a search for a fragment's poses among spectators with the learned potential PET-MAD (174 atoms): 847 s on 16 vCPUs (AMD EPYC).", "rev-vdW-DF2 search for a saddle and its ends in our DFT code, with the learned potential PET-MAD choosing the steps (174 atoms): 3,033 s on 16 vCPUs (AMD EPYC).", "r²SCAN+rVV10 single point on a slab in our DFT code, with a search for lower electronic states, 2 runs (168 to 174 atoms): 319 to 448 s each on 16 vCPUs (AMD EPYC).", "optB88-vdW single point on a slab in our DFT code, with a search for lower electronic states, 2 runs (168 to 174 atoms): 255 to 460 s each on 16 vCPUs (Intel Xeon).", "RPBE single point on a slab in our DFT code, with a search for lower electronic states, 2 runs (168 to 174 atoms): 84 to 138 s each on 16 vCPUs (AMD EPYC, Intel Xeon).", "rev-vdW-DF2 force constants of an adsorbate by finite differences in our DFT code (174 atoms): 2,530 s on 16 vCPUs (Intel Xeon)."]}